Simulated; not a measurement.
{"material": "amorphous SiO₂/largely crystalline HfO₂ with an oxide layer of 75% Ga and 25% Te", "family": "dipole layers between amorphous silica and largely crystalline hafnia", "design": {"dopant": "Te", "codopant": "Ga", "share": 75}, "added_cations_1e14_per_cm2": {"Ga": 5.44, "Te": 1.81}, "method": "Learned potentials made this structure. NEP89 quenched the two films, and PET-MAD relaxed them, and then, with every mass set to 25 u, melted the middle of the stack at 5000 K, held it at 3200 K for 4.5 ps, cooled it to 1400 K in 9 ps and then to 100 K, and relaxed it. r²SCAN at 500 eV (PAW, Γ point, dipole correction) then relaxed it for up to 12 steps, towards 0.12 eV/Å. Atoms tagged 0 stayed where the potentials put them, and those tagged 2 moved as one body. The undoped stacks' and crystalline oxides' values were calculated beforehand in the DFT code, with the same PAW files. A threshold shift is the vacuum step of a blank, which is the same stack with a layer of HfO₂, less this stack's.", "check_against_measurements": "This method missed its check: for six elements, differences between mean shifts were 0.32 V off, where 0.25 was allowed and predicting no change gives 0.44. That supports a large change's direction, and not its size. The other quantities are unchecked. No measured shift was compared for Ga. No measured shift was compared for Te.", "limits": "There is no silicon channel, gate metal or fixed charge, and the layer was put at the interface by hand. The potentials have no explicit long-range electrostatics. PET-MAD's energies favour large dipoles more than r²SCAN's do, so it probably exaggerates differences between layers. The slab's free faces can set its gap. The melt's height is fixed by an assumed volume for each oxide, which the added thickness mostly repeats.", "note": "This is one small glass. Its step scatters from glass to glass by 0.6 to 1.2 V, depending on the layer, so only the mean of many is a prediction. A state's shares are as the DFT code divides it among the atoms, and another division would give other shares.", "zero_of_the_shifts": "The blank only adds HfO₂ to HfO₂, which should shift nothing, yet its vacuum step lies 0.26 ± 0.05 V from that of the stack with no layer, for an unknown cause. So the zero of these shifts is unsure by about that much, and those from the blank were mostly more negative than the measured ones. This layer's mean shift is negative from the blank and positive from the stack with no layer, so the calculation doesn't show which way it moves a threshold.", "threshold_shift_of_all_cells_V": {"mean": -0.071, "standard_error": 0.067, "cells": 128, "mean_from_the_stack_with_no_layer": 0.193}, "r2SCAN": {"vacuum_step_hafnia_less_silica_eV": -2.384, "slab_gap_eV": 3.54, "highest_filled_state_shares": {"O": 0.93, "Si": 0.0, "Hf": 0.03, "Te": 0.03, "Ga": 0.01}, "lowest_empty_state_shares": {"O": 0.39, "Si": 0.0, "Hf": 0.61, "Te": 0.0, "Ga": 0.0}, "threshold_shift_V": 0.824, "largest_force_left_eV_per_angstrom": 0.098, "dopants": {"Ga": {"effective_coordination_number": 4.05, "oxygen_bond_angstrom": 1.868, "share_of_its_oxygens_on_Si": 0.29, "share_of_its_oxygens_on_Hf": 0.67}, "Te": {"effective_coordination_number": 3.25, "oxygen_bond_angstrom": 1.935, "share_of_its_oxygens_on_Si": 0.14, "share_of_its_oxygens_on_Hf": 0.71}}, "Si_O_Si_bridges": 44, "oxygens_on_one_Si": 8, "O_O_bonds": 0}, "structure_from_the_learned_potentials": {"cell_angstrom": [10.5, 10.5, 29.0], "elements": "O O Si O O O O Si Si O O Si O O O Si O O Si Si Si O O Si O O O Si O O Si Si O O O O O Si Si O O O Si Si O O Si O O Si O O O O O O O O O Si O Si Si O O O O Si Si O O Si O Hf O Hf O Hf Hf O O Hf Hf O O O O Hf O O O O O O O Hf O Hf O Hf O Hf O O Hf O O Hf O O O Hf O Hf O O O O O Hf O O O Hf O O O O Hf Hf O Hf Hf Hf O O O Hf O O O O O Hf Te O Ga O O Te Ga Ga O O O Ga O O O Ga O O O Ga O", "tags": "011101000101001110010010000011001100010010101110111010100001101011110111112211121121222211222112111112122111222222221111121112121221121222211222111111111111111111111", "positions_angstrom": [[2.293, 9.936, 7.207], [6.786, 0.376, 10.704], [4.032, 7.571, 11.448], [1.489, 5.327, 11.696], [10.026, 10.475, 7.412], [0.233, 2.947, 11.813], [7.614, 9.796, 6.104], [3.198, 8.731, 6.613], [0.568, 2.601, 8.68], [4.283, 1.072, 12.518], [9.346, 1.275, 5.315], [3.918, 10.46, 11.423], [1.461, 1.271, 8.688], [9.196, 4.045, 5.447], [5.538, 3.354, 12.469], [5.244, 5.454, 9.354], [7.022, 5.494, 12.54], [6.15, 9.936, 8.259], [1.002, 10.329, 8.107], [6.728, 4.113, 11.661], [3.392, 6.002, 7.489], [3.493, 7.612, 7.766], [6.568, 4.644, 16.175], [0.441, 7.893, 5.813], [5.853, 1.203, 6.298], [0.282, 7.858, 7.454], [1.754, 5.787, 7.556], [6.083, 5.442, 6.755], [8.056, 3.217, 11.462], [4.307, 0.45, 9.929], [0.398, 6.431, 8.265], [9.341, 2.633, 6.236], [6.139, 4.398, 10.168], [2.957, 3.174, 11.585], [2.081, 8.043, 5.541], [0.166, 2.857, 7.138], [4.703, 9.292, 6.131], [1.507, 3.776, 11.187], [6.062, 10.117, 6.643], [10.09, 9.16, 5.231], [3.546, 3.014, 14.137], [6.029, 2.026, 8.758], [2.203, 2.852, 15.027], [9.2, 10.286, 6.007], [0.865, 9.421, 9.468], [1.338, 3.74, 9.551], [1.575, 8.933, 10.816], [9.614, 5.577, 7.669], [8.153, 8.697, 11.301], [4.078, 2.68, 12.663], [9.69, 2.308, 9.546], [6.267, 6.156, 8.198], [3.737, 7.125, 12.994], [4.55, 5.86, 6.288], [2.737, 7.83, 10.507], [10.116, 6.56, 5.301], [7.469, 5.895, 5.981], [5.995, 3.833, 6.758], [8.076, 2.392, 7.216], [5.848, 0.551, 9.416], [4.729, 9.049, 11.651], [9.087, 5.544, 6.092], [7.815, 10.22, 11.793], [3.85, 4.76, 8.459], [9.535, 6.056, 12.13], [2.689, 2.649, 16.553], [4.877, 6.544, 10.513], [0.386, 6.489, 11.421], [6.465, 2.39, 7.241], [9.102, 0.785, 11.71], [0.244, 6.564, 9.811], [9.366, 2.302, 11.14], [6.379, 5.013, 19.994], [8.338, 0.659, 19.664], [4.647, 0.511, 21.759], [8.139, 1.773, 23.338], [8.982, 0.407, 15.138], [1.135, 5.734, 19.626], [3.058, 3.27, 18.348], [6.385, 2.924, 23.767], [9.333, 8.419, 16.204], [6.394, 9.007, 18.0], [9.885, 4.359, 22.236], [3.445, 7.926, 16.146], [4.646, 5.761, 21.754], [9.892, 0.483, 23.712], [1.136, 0.516, 21.755], [4.641, 7.021, 23.335], [9.855, 4.559, 20.159], [9.337, 5.755, 15.552], [9.895, 8.174, 23.765], [8.142, 8.489, 21.952], [4.644, 8.488, 21.947], [4.94, 2.338, 18.77], [8.408, 3.552, 14.379], [4.64, 1.773, 23.338], [8.286, 10.044, 18.029], [4.545, 5.921, 19.57], [8.289, 4.716, 18.094], [6.435, 3.539, 17.793], [2.906, 9.71, 20.11], [1.137, 1.774, 23.337], [1.279, 4.181, 14.835], [1.136, 3.24, 21.945], [1.138, 7.024, 23.332], [2.582, 1.647, 19.46], [7.852, 2.456, 19.039], [9.743, 3.282, 18.446], [6.396, 0.483, 23.71], [4.639, 3.235, 21.943], [2.888, 5.731, 23.697], [9.892, 9.611, 22.239], [8.135, 5.767, 21.755], [2.888, 4.354, 22.233], [8.136, 3.24, 21.947], [1.131, 5.764, 21.752], [4.515, 4.701, 18.018], [2.919, 4.575, 20.129], [6.376, 10.182, 19.917], [7.401, 5.539, 14.716], [5.581, 6.568, 14.876], [2.889, 8.171, 23.763], [0.897, 7.324, 17.273], [4.416, 0.614, 19.624], [1.115, 4.236, 18.268], [6.39, 5.731, 23.711], [2.316, 10.174, 11.555], [6.389, 8.173, 23.769], [2.933, 8.558, 18.045], [6.395, 9.606, 22.241], [8.147, 0.516, 21.757], [9.822, 8.608, 18.29], [8.23, 5.939, 19.622], [6.388, 4.358, 22.238], [10.079, 7.023, 19.556], [9.887, 2.925, 23.765], [2.889, 0.482, 23.706], [8.141, 7.021, 23.339], [2.888, 2.923, 23.763], [2.666, 6.998, 19.305], [9.859, 9.718, 20.129], [1.141, 8.491, 21.941], [9.886, 5.732, 23.707], [2.892, 9.607, 22.238], [4.6, 8.088, 14.611], [0.652, 8.059, 11.844], [0.278, 0.266, 14.952], [1.05, 9.175, 14.969], [7.787, 7.623, 18.651], [0.286, 7.405, 15.438], [8.121, 7.178, 12.262], [8.171, 2.067, 15.518], [7.237, 10.165, 13.297], [6.462, 9.033, 16.032], [1.157, 9.686, 18.206], [7.852, 9.284, 14.827], [1.336, 1.582, 14.517], [8.0, 7.543, 14.064], [9.729, 2.761, 16.508], [10.031, 4.084, 15.167], [6.76, 1.999, 16.593], [10.237, 1.582, 19.382], [4.45, 9.991, 17.962], [1.187, 0.384, 19.734], [5.036, 7.608, 18.647]]}, "structure_after_r2SCAN": {"cell_angstrom": [10.5, 10.5, 29.0], "elements": "O O Si O O O O Si Si O O Si O O O Si O O Si Si Si O O Si O O O Si O O Si Si O O O O O Si Si O O O Si Si O O Si O O Si O O O O O O O O O Si O Si Si O O O O Si Si O O Si O Hf O Hf O Hf Hf O O Hf Hf O O O O Hf O O O O O O O Hf O Hf O Hf O Hf O O Hf O O Hf O O O Hf O Hf O O O O O Hf O O O Hf O O O O Hf Hf O Hf Hf Hf O O O Hf O O O O O Hf Te O Ga O O Te Ga Ga O O O Ga O O O Ga O O O Ga O", "tags": "011101000101001110010010000011001100010010101110111010100001101011110111112211121121222211222112111112122111222222221111121112121221121222211222111111111111111111111", "positions_angstrom": [[2.293, 9.936, 7.207], [6.802, 0.37, 10.671], [4.018, 7.55, 11.385], [1.521, 5.307, 11.68], [10.026, 10.475, 7.412], [0.228, 2.94, 11.797], [7.614, 9.796, 6.104], [3.198, 8.731, 6.613], [0.568, 2.601, 8.68], [4.307, 1.036, 12.5], [9.346, 1.275, 5.315], [3.925, 10.434, 11.4], [1.461, 1.271, 8.688], [9.196, 4.045, 5.447], [5.546, 3.327, 12.41], [5.24, 5.431, 9.328], [7.031, 5.465, 12.412], [6.15, 9.936, 8.259], [1.002, 10.329, 8.107], [6.73, 4.065, 11.579], [3.392, 6.002, 7.489], [3.493, 7.612, 7.766], [6.56, 4.582, 16.024], [0.441, 7.893, 5.813], [5.853, 1.203, 6.298], [0.282, 7.858, 7.454], [1.754, 5.787, 7.556], [6.083, 5.442, 6.755], [8.05, 3.166, 11.396], [4.306, 0.441, 9.914], [0.398, 6.431, 8.265], [9.341, 2.633, 6.236], [6.133, 4.353, 10.1], [2.956, 3.12, 11.55], [2.081, 8.043, 5.541], [0.166, 2.857, 7.138], [4.703, 9.292, 6.131], [1.514, 3.755, 11.172], [6.062, 10.117, 6.643], [10.09, 9.16, 5.231], [3.57, 2.995, 14.088], [6.029, 2.026, 8.758], [2.182, 2.787, 14.893], [9.2, 10.286, 6.007], [0.845, 9.422, 9.466], [1.333, 3.743, 9.542], [1.575, 8.919, 10.792], [9.614, 5.577, 7.669], [8.182, 8.672, 11.213], [4.095, 2.643, 12.615], [9.694, 2.285, 9.528], [6.267, 6.156, 8.198], [3.695, 7.099, 12.927], [4.55, 5.86, 6.288], [2.732, 7.823, 10.442], [10.116, 6.56, 5.301], [7.469, 5.895, 5.981], [5.995, 3.833, 6.758], [8.076, 2.392, 7.216], [5.846, 0.552, 9.402], [4.732, 9.015, 11.605], [9.087, 5.544, 6.092], [7.836, 10.187, 11.724], [3.85, 4.76, 8.459], [9.562, 6.025, 12.123], [2.613, 2.51, 16.424], [4.867, 6.507, 10.49], [0.41, 6.461, 11.411], [6.465, 2.39, 7.241], [9.127, 0.752, 11.683], [0.24, 6.546, 9.81], [9.375, 2.271, 11.116], [6.359, 4.924, 19.813], [8.325, 0.576, 19.471], [4.624, 0.438, 21.567], [8.116, 1.7, 23.146], [9.003, 0.354, 14.981], [1.114, 5.652, 19.434], [3.034, 3.179, 18.18], [6.362, 2.851, 23.575], [9.338, 8.366, 16.025], [6.377, 8.915, 17.842], [9.862, 4.285, 22.044], [3.416, 7.831, 15.963], [4.623, 5.687, 21.562], [9.869, 0.409, 23.52], [1.113, 0.443, 21.563], [4.618, 6.947, 23.143], [9.838, 4.473, 19.97], [9.331, 5.706, 15.42], [9.872, 8.1, 23.573], [8.119, 8.416, 21.76], [4.621, 8.414, 21.755], [4.915, 2.234, 18.572], [8.381, 3.509, 14.206], [4.617, 1.7, 23.146], [8.27, 9.961, 17.851], [4.523, 5.826, 19.369], [8.282, 4.627, 17.91], [6.418, 3.438, 17.601], [2.879, 9.63, 19.928], [1.114, 1.7, 23.145], [1.27, 4.121, 14.711], [1.113, 3.167, 21.754], [1.115, 6.95, 23.14], [2.572, 1.574, 19.314], [7.847, 2.37, 18.852], [9.734, 3.196, 18.247], [6.373, 0.409, 23.518], [4.616, 3.161, 21.751], [2.866, 5.658, 23.506], [9.869, 9.537, 22.047], [8.112, 5.693, 21.563], [2.865, 4.28, 22.041], [8.114, 3.166, 21.756], [1.108, 5.691, 21.56], [4.486, 4.604, 17.832], [2.897, 4.494, 19.945], [6.36, 10.097, 19.742], [7.39, 5.497, 14.575], [5.572, 6.524, 14.744], [2.866, 8.098, 23.572], [0.888, 7.269, 17.08], [4.4, 0.521, 19.429], [1.097, 4.156, 18.09], [6.367, 5.658, 23.519], [2.327, 10.145, 11.542], [6.366, 8.099, 23.577], [2.91, 8.464, 17.839], [6.372, 9.533, 22.049], [8.124, 0.442, 21.565], [9.806, 8.523, 18.099], [8.214, 5.845, 19.424], [6.365, 4.284, 22.046], [10.062, 6.931, 19.349], [9.864, 2.851, 23.573], [2.866, 0.408, 23.514], [8.118, 6.947, 23.147], [2.865, 2.849, 23.571], [2.647, 6.902, 19.1], [9.848, 9.636, 19.941], [1.118, 8.417, 21.749], [9.863, 5.659, 23.516], [2.869, 9.533, 22.046], [4.599, 8.039, 14.476], [0.677, 8.031, 11.831], [0.29, 0.208, 14.768], [1.029, 9.101, 14.768], [7.778, 7.533, 18.464], [0.276, 7.344, 15.248], [8.136, 7.144, 12.153], [8.166, 2.004, 15.318], [7.228, 10.112, 13.213], [6.465, 8.964, 15.896], [1.145, 9.62, 18.013], [7.869, 9.23, 14.718], [1.351, 1.52, 14.32], [7.993, 7.499, 13.949], [9.72, 2.696, 16.312], [10.01, 4.042, 14.983], [6.756, 1.919, 16.398], [10.226, 1.496, 19.182], [4.428, 9.898, 17.782], [1.176, 0.306, 19.531], [5.014, 7.513, 18.46]]}, "run_times": ["melt and quench of 2 cells with the learned potential PET-MAD, 64 runs (165 atoms): 2,039 to 6,008 s each on 4 vCPUs (AMD EPYC, Intel Xeon).", "r²SCAN relaxation, 128 runs (165 atoms): 120 to 684 s each on 16 vCPUs (AMD EPYC, Intel Xeon).", "HSE06 single point, 4 runs (165 atoms): 611 to 783 s each on 16 vCPUs (AMD EPYC)."]}